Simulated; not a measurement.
{"title": "Ru dissolved in HfC", "series": ["Guests in HfC, between the sites", "Guests in HfC, on the C site", "Guests in HfC, on the Hf site", "Ru in conducting carbides, between the sites", "Ru in conducting carbides, on a metal's site", "Ru in conducting carbides, on a non-metal's site"], "method": "Plane-wave PAW DFT in our DFT code, in a neutral periodic cell of the ideal crystal, of fixed size, at 0 K, with no zero-point energy or spin–orbit coupling. The learned potentials PET-MAD-S 1.6 and PET-OMat-S 1.0 proposed starting structures, and give none of the values. r²SCAN relaxed them with quicker settings: a 2×2×2 k-mesh, a smearing of 0.2 eV, coarser grids, larger cores for a host's late metals, and plane waves that fade out around 390 eV. r²SCAN's energies are single points at those structures, on a 5×5×5 mesh (interpolated from a coarser one) with that cutoff at 450 eV and a search for lower electronic and magnetic states, and are extrapolated from a smearing of 0.1 eV to none. PBEsol, RPBE and optB86b-vdW gave single points on the coarse mesh, with spin only where r²SCAN has moments and with those structures stretched to each one's own lattice, and take r²SCAN's correction for the mesh.", "definitions": "A solution energy is that of putting one guest atom in the crystal, and is positive where that costs energy. The guest comes from hexagonal close-packed Ru. A removed host atom goes to a reservoir at either of two limits. Each is where the host meets that pure element (hexagonal close-packed Hf; diamond) or, if that comes first, where the other element's vacancies cost nothing. Each method has its own limits, which are named as in r²SCAN. These are outer bounds, which ignore antisites, the host's other compounds and any that the guest would form. A relaxation volume is by how much the defect would swell a free crystal, from the cell's pressure. The strain energy is roughly what that swelling would take off the solution energy, and hasn't been taken off. A route's highest saddle includes the making of any vacancy, and so is its activation energy in equilibrium, along its easiest direction. Routes and sites that aren't listed aren't compared, and may be lower.", "known_errors": "These solution energies haven't been checked against measurements. Interstitials' barriers in compounds haven't been checked against measurements. In compounds, activation energies were on average 51% off the measured ones, and 9 of 10 were too high. That misses our mark for the values. In tests, a final mesh 1.6 times as dense moved 9 solution energies by 0.03 eV on average (0.9% of their size, and 0.06 eV at most). Cells of twice the size moved 15 solution energies by 0.05 eV on average (1.4% of their size, and 0.19 eV at most). VASP in our DFT code's place moved 9 solution energies by 0.01 eV on average (0.3% of their size, and 0.03 eV at most).", "doubts": ["Some of these results are doubtful; see the notes after them."], "host": {"name": "HfC", "structure": "rock salt", "space_group": "Fm-3m (225)", "r²SCAN lattice constants, Å": [4.641, 4.641, 4.641], "r²SCAN bulk modulus, GPa": 245, "supercell": "128 sites, at least 13.13 Å from their images", "formation energy, eV per atom": {"r²SCAN": -1.14, "PBEsol": -1.0, "RPBE": -0.97, "optB86b-vdW": -1.05}, "r²SCAN mean Bader charges, e": {"Hf": 2.07, "C": -2.07}, "r²SCAN chemical potentials, in eV from the pure elements'": {"Hf-rich (where C vacancies cost nothing)": {"Hf": -0.84, "C": -1.44}, "C-rich": {"Hf": -2.28, "C": 0.0}}}, "sites": {"on the Hf site": {"solution energy, eV": {"against pure Hf": {"r²SCAN": 4.35, "PBEsol": 4.17, "RPBE": 4.05, "optB86b-vdW": 4.17}, "Hf-rich (where C vacancies cost nothing)": {"r²SCAN": 3.52, "PBEsol": 3.38, "RPBE": 3.22, "optB86b-vdW": 3.49}, "C-rich": {"r²SCAN": 2.07, "PBEsol": 2.16, "RPBE": 2.1, "optB86b-vdW": 2.07}}, "agreement": "r²SCAN, PBEsol, RPBE and optB86b-vdW put its value against pure Hf from 4.05 to 4.35 eV, a spread of 7% of r²SCAN's value.", "in r²SCAN": {"guest's nearest atoms' distances, Å": {"C": [2.31, 2.31, 2.31, 2.31, 2.32, 2.32]}, "guest's Bader charge, e": 0.7, "guest's Bader volume, Å³": 14.1, "guest's moment, μB": 0.0, "relaxation volume, Å³": -5.5, "those distances in the perfect crystal, Å": {"C": [2.32, 2.32, 2.32, 2.32, 2.32, 2.32]}, "guest's distance from the site, Å": 0.0, "largest move of a host atom, Å": 0.03, "strain energy of the fixed cell, eV": 0.01, "atoms around the guest (x y z from it, Å)": "C -2.31 0.00 0.00; C 0.00 -2.31 0.00; C 0.00 0.00 2.31; C 0.00 0.00 -2.31; C 0.00 2.32 0.00; C 2.32 0.00 0.00; Hf -2.30 -2.30 0.00; Hf -2.30 0.00 -2.30; Hf 0.00 -2.30 -2.30; Hf -2.30 0.00 2.30; Hf 0.00 -2.30 2.30; Hf -2.30 2.31 0.00; Hf 2.31 -2.30 0.00; Hf 0.00 2.30 2.30; Hf 2.31 0.00 2.30; Hf 0.00 2.30 -2.30; Hf 2.31 0.00 -2.30; Hf 2.30 2.30 0.00"}}, "on the C site": {"solution energy, eV": {"against pure C": {"r²SCAN": 6.98, "PBEsol": 6.95, "RPBE": 6.6, "optB86b-vdW": 6.85}, "Hf-rich (where C vacancies cost nothing)": {"r²SCAN": 5.53, "PBEsol": 5.73, "RPBE": 5.48, "optB86b-vdW": 5.43}, "C-rich": {"r²SCAN": 6.98, "PBEsol": 6.95, "RPBE": 6.6, "optB86b-vdW": 6.85}}, "agreement": "r²SCAN, PBEsol, RPBE and optB86b-vdW put its value against pure C from 6.60 to 6.98 eV, a spread of 5% of r²SCAN's value.", "in r²SCAN": {"guest's nearest atoms' distances, Å": {"Hf": [2.37, 2.37, 2.37, 2.67, 2.67, 2.67], "C": [2.87, 2.87, 2.87]}, "guest's Bader charge, e": -1.43, "guest's Bader volume, Å³": 19.3, "guest's moment, μB": 0.0, "relaxation volume, Å³": 15.1, "those distances in the perfect crystal, Å": {"Hf": [2.32, 2.32, 2.32, 2.32, 2.32, 2.32]}, "guest's distance from the site, Å": 0.5, "largest move of a host atom, Å": 0.31, "strain energy of the fixed cell, eV": 0.11, "atoms around the guest (x y z from it, Å)": "Hf -2.31 0.39 0.39; Hf 0.39 0.39 -2.31; Hf 0.39 -2.31 0.39; Hf 0.28 0.28 2.63; Hf 0.29 2.64 0.28; Hf 2.64 0.28 0.28; C -2.01 -2.01 0.31; C -2.01 0.32 -2.01; C 0.32 -2.01 -2.01; C -2.08 0.30 2.64; C 0.30 -2.08 2.64; C -2.08 2.64 0.30; C 2.64 -2.08 0.30; C 0.30 2.64 -2.08; C 2.64 0.30 -2.08; Hf -1.98 -1.98 -1.98"}}, "added, as an interstitial": {"solution energy, eV": {"r²SCAN": 8.67, "PBEsol": 8.79, "RPBE": 8.34, "optB86b-vdW": 8.72}, "agreement": "r²SCAN, PBEsol, RPBE and optB86b-vdW put it from 8.34 to 8.79 eV, a spread of 5% of r²SCAN's value.", "in r²SCAN": {"form": "The guest lies off the sites, 1.39 Å from the nearest.", "guest's nearest atoms' distances, Å": {"C": [1.79, 2.24, 2.24, 2.24]}, "guest's Bader charge, e": 0.02, "guest's Bader volume, Å³": 12.8, "guest's moment, μB": 0.0, "relaxation volume, Å³": 24.5, "atoms around the guest (x y z from it, Å)": "C -1.05 1.03 1.03; C 1.48 -1.48 0.79; C 1.48 0.79 -1.48; C -0.79 -1.48 -1.48; Hf 1.90 0.98 0.98; Hf -0.99 -1.89 0.98; Hf -0.99 0.98 -1.89; Hf 1.57 -1.58 -1.58; Hf -0.81 0.81 3.18; Hf -0.81 3.18 0.81; Hf -3.20 0.80 0.80", "strain energy of the fixed cell, eV": 0.29}}}, "compared": {"Hf-rich (where C vacancies cost nothing)": {"lowest of these sites": {"r²SCAN": "Hf site", "PBEsol": "Hf site", "RPBE": "Hf site", "optB86b-vdW": "Hf site"}, "each route's highest saddle over the guest on its lowest site, eV": {"as an interstitial": {"r²SCAN": 6.04, "PBEsol": 6.18, "RPBE": 5.93, "optB86b-vdW": 6.02}, "by Hf vacancies": {"r²SCAN": 11.73, "PBEsol": 11.4, "RPBE": 10.52, "optB86b-vdW": 11.57}, "by C vacancies": {"r²SCAN": 4.31, "PBEsol": 4.35, "RPBE": 4.22, "optB86b-vdW": 4.11}}, "lowest of these routes": {"r²SCAN": "by C vacancies", "PBEsol": "by C vacancies", "RPBE": "by C vacancies", "optB86b-vdW": "by C vacancies"}}, "C-rich": {"lowest of these sites": {"r²SCAN": "Hf site", "PBEsol": "Hf site", "RPBE": "Hf site", "optB86b-vdW": "Hf site"}, "each route's highest saddle over the guest on its lowest site, eV": {"as an interstitial": {"r²SCAN": 7.49, "PBEsol": 7.4, "RPBE": 7.05, "optB86b-vdW": 7.43}, "by Hf vacancies": {"r²SCAN": 10.29, "PBEsol": 10.18, "RPBE": 9.4, "optB86b-vdW": 10.15}, "by C vacancies": {"r²SCAN": 8.65, "PBEsol": 8.01, "RPBE": 7.58, "optB86b-vdW": 8.36}}, "lowest of these routes": {"r²SCAN": "as an interstitial", "PBEsol": "as an interstitial", "RPBE": "as an interstitial", "optB86b-vdW": "as an interstitial"}}}, "notes_on_the_results": {"doubts": ["The route by Hf vacancies has doubts, which its own record lists."]}, "run_times": ["r²SCAN relaxation of the perfect supercell, in our DFT code (128 atoms): 133 s on 16 vCPUs (AMD EPYC).", "r²SCAN single points at the full cutoff, on the fine mesh with a search for lower electronic states, and on the coarse mesh, in our DFT code, 6 runs (128 to 129 atoms): 469 to 1,366 s each on 32 vCPUs (AMD EPYC, Intel Xeon).", "single points in PBEsol, RPBE, optB86b-vdW, in our DFT code, 4 runs (128 to 129 atoms): 237 to 820 s each on 8 vCPUs (AMD EPYC).", "relaxations of a reference crystal or molecule in each functional, in our DFT code, 8 runs (2 to 8 atoms): 5 to 24 s each on 8 vCPUs (AMD EPYC).", "a search for single sites' forms with the learned potential PET-OMat-S 1.0, which only proposes structures, 2 runs (128 atoms): 63 to 76 s each on 4 vCPUs (Intel Xeon).", "r²SCAN relaxations of one site, in our DFT code, 2 runs (128 atoms): 668 to 758 s each on 8 vCPUs (AMD EPYC).", "a search for forms and paths with the learned potential PET-OMat-S 1.0, which only proposes structures (129 atoms): 902 s on 8 vCPUs (AMD EPYC).", "a stretch of the search for the lowest path, which is many r²SCAN relaxations and elastic bands, in our DFT code, 2 runs (129 atoms): 1,370 to 4,070 s each on 16 vCPUs (AMD EPYC, Intel Xeon).", "single points in HSE06, in our DFT code (129 atoms): 74 s on one H200."]}